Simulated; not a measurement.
{"formula": "Nb", "space_group": "Im-3m", "property": "formation and cohesive energy", "units": {"cohesive energy": "eV per atom"}, "notes": ["The measured volume is a single paper's, mostly at room temperature, and other papers' can differ from it by 1 or 2%.", "These energies are for 0 K, without zero-point motion, and without spin–orbit coupling unless their method names it.", "The starting structure is a measured one from the Crystallography Open Database, with 1 atom in the primitive cell.", "A method without structure_from relaxed the crystal itself. Its time sums all of its runs on this crystal, with any search of magnetic orders. A method with structure_from starts from that ground state, whose runs its time leaves out, and so does one with relaxed_again_from, which then relaxes the crystal by its own method. Runs on elements and free atoms, which many crystals share, are mostly left out too. Machines differ, so like runs' times can differ severalfold. K-points are counted before symmetry."], "calculated": {"meta-GGAs": [{"method": "r²SCAN", "program": "our DFT code", "values": {"cohesive energy": 6.43}, "volume_above_measured_percent": 0.2, "magnetic_order": "none", "vCPU_hours": 0.044, "longest_run": "Our DFT code, r²SCAN single point (2 atoms, 2,048 k-points, spin-polarised, light settings): 11 s on 4 vCPUs (AMD EPYC)"}, {"method": "r²SCAN", "program": "VASP 6.6.1", "values": {"cohesive energy": 6.41}, "volume_above_measured_percent": 0.4, "magnetic_order": "none"}, {"method": "r²SCAN+rVV10", "program": "our DFT code", "values": {"cohesive energy": 6.77}, "volume_above_measured_percent": -0.6, "magnetic_order": "none", "vCPU_hours": 0.054, "longest_run": "Our DFT code, r²SCAN+rVV10 single point (2 atoms, 1,458 k-points, spin-polarised, light settings): 12 s on 4 vCPUs (AMD EPYC)"}]}}